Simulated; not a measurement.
{"material": "amorphous Zr₅₃Hf₄₇ oxide", "nominal_atomic_percent": {"Hf": 15.67, "O": 66.67, "Zr": 17.67}, "how_its_cells_were_made": "The learned potential PET-MAD-S 1.6 cooled 6 melts of about 102 atoms (starting temperature 4300 to 4500 K) at 95 to 99 K/ps, with its pressure corrected to DFT's, to 45% of their starting temperature, and then to 300 K in a few ps. VASP, in r²SCAN+rVV10 without spin, then relaxed each glass's atoms and volume at 0 K. Springs kept the hot anions from pairing. So fast a quench leaves more disorder than a real glass has, and the composition may really crystallise or unmix.", "cell": "Number 6 of 6. One cell's values scatter about the glass's.", "atoms_in_the_cell": {"Hf": 16, "O": 68, "Zr": 18}, "structure": {"method": "A learned potential's quench, last relaxed in r²SCAN+rVV10 by our DFT code.", "cubic_cell_side_angstrom": 10.714, "positions_angstrom": {"Hf": [[3.29, 6.16, 4.27], [6.32, 8.15, 4.08], [2.34, 10.22, 10.29], [3.76, 10.45, 3.9], [8.84, 2.86, 2.64], [2.28, 7.13, 9.29], [6.71, 10.61, 6.42], [6.07, 4.51, 1.81], [9.48, 10.7, 5.31], [10.08, 10.21, 8.59], [7.97, 1.42, 10.59], [8.84, 6.53, 1.55], [6.99, 4.02, 8.59], [9.25, 5.48, 4.64], [6.69, 3.0, 5.4], [4.06, 8.09, 1.69]], "O": [[9.92, 1.32, 3.54], [1.22, 0.71, 8.74], [4.87, 6.9, 3.31], [5.38, 9.36, 2.72], [6.31, 0.25, 0.25], [2.69, 8.91, 3.27], [4.96, 2.0, 5.66], [1.7, 7.02, 5.08], [7.36, 5.28, 0.37], [4.71, 1.39, 3.02], [7.1, 2.66, 1.61], [0.12, 9.76, 6.64], [3.32, 1.57, 10.24], [2.31, 2.45, 5.86], [2.74, 8.27, 0.16], [0.62, 3.36, 8.32], [1.58, 3.39, 0.47], [5.22, 4.85, 9.27], [0.02, 9.78, 3.92], [9.62, 2.25, 0.85], [10.71, 3.69, 2.85], [10.21, 8.47, 1.77], [4.57, 3.41, 0.98], [10.4, 6.19, 2.98], [4.64, 7.16, 5.82], [7.55, 1.1, 5.02], [7.46, 6.51, 4.9], [8.26, 0.09, 1.95], [3.32, 9.94, 8.61], [8.6, 3.51, 4.74], [6.08, 4.44, 6.74], [7.9, 9.15, 5.17], [6.42, 8.64, 7.27], [9.02, 5.38, 6.74], [5.62, 3.93, 3.79], [0.75, 0.38, 0.56], [2.92, 5.34, 8.29], [4.97, 6.1, 1.0], [10.32, 5.81, 0.33], [7.27, 6.26, 8.39], [3.07, 10.4, 5.91], [5.29, 9.66, 5.17], [4.51, 7.32, 8.7], [6.58, 2.48, 9.69], [8.74, 10.16, 10.23], [3.55, 4.76, 5.74], [7.57, 7.88, 2.44], [9.46, 1.55, 9.05], [0.84, 8.83, 9.27], [0.33, 4.25, 5.63], [8.96, 4.22, 9.02], [10.36, 1.7, 6.02], [3.36, 2.98, 8.12], [2.26, 6.68, 2.44], [2.29, 1.37, 3.66], [2.44, 5.59, 10.7], [5.16, 0.28, 7.58], [9.96, 7.37, 5.27], [8.54, 10.57, 7.25], [8.15, 7.56, 10.55], [9.4, 8.0, 7.98], [8.17, 4.94, 2.72], [0.55, 6.29, 8.31], [2.56, 4.32, 3.39], [7.7, 2.66, 7.19], [3.58, 10.35, 1.25], [2.5, 7.83, 7.33], [5.58, 8.47, 0.26]], "Zr": [[7.96, 7.46, 6.67], [3.25, 1.02, 7.46], [9.41, 6.2, 9.18], [4.3, 8.91, 7.1], [1.95, 4.12, 7.0], [0.45, 2.15, 10.07], [4.65, 5.73, 7.28], [7.35, 9.29, 0.85], [0.75, 2.49, 4.4], [9.62, 3.32, 7.12], [0.73, 7.93, 3.47], [0.57, 7.82, 6.81], [3.42, 3.86, 10.03], [3.81, 2.84, 4.21], [6.06, 6.73, 10.11], [10.19, 10.48, 2.0], [4.77, 1.27, 0.96], [1.23, 5.05, 1.65]]}}, "density": {"method": "The volume that VASP's r²SCAN+rVV10 gave after the learned potential's quench.", "known_error": "It was 4% from the measured density (root mean square) in 45 oxide glasses and dense films.", "g_per_cm3": 7.54}, "thermal_conductivity": {"method": "Calculated by the harmonic theory of Allen and Feldman, in r²SCAN+rVV10 without spin, by our plane-wave PAW DFT code. That relaxed the cell's atoms again at its volume, to 0.003 eV/Å, and found its force constants by perturbation theory, at 500 eV and Γ. They were interpolated to 4×4×4 wavevectors, with the long-ranged forces of the Born charges. A mode's diffusivity sums its couplings to the others by the heat flux, and we gave that sum's delta function a Gaussian's standard deviation of 1.1 meV, which is four spacings of the lower half of the modes. The modes have Bose–Einstein statistics, and the structure is frozen at every temperature. Anharmonicity, the long free paths of sound waves, any electrons' heat and a film's interfaces are left out.", "known_error": "It usually reads low, and it failed its check on films. For about 55 bulk oxide glasses at room temperature, it gave a median 0.8 of the measured value, and 0.65 to 1.1 for eight in ten. About a quarter of those were measured as diffusivities, which we multiplied by our own heat capacities. For 19 oxide and nitride films the median was 0.8 too, but that range was 0.5 to 1.6, and it predicted the changes between one laboratory's films no better than assuming none. In–Zn and In–Ga–Zn oxides read 0.45 to 0.75, and no oxide of Hf or Zr could be checked. Other temperatures are nearly unchecked, and the cold values can be much lower still, as Si₃N₄'s was at 100 K.", "at_300_k_w_per_m_k": 0.947, "along_x_y_and_z_at_300_k_w_per_m_k": [0.927, 0.958, 0.956], "by_temperature_w_per_m_k": {"100 K": 0.44, "150 K": 0.628, "200 K": 0.771, "250 K": 0.874, "300 K": 0.947, "400 K": 1.04, "500 K": 1.09, "600 K": 1.12}}, "dielectric_response": {"method": "Perturbation theory in r²SCAN+rVV10 by our DFT code, on a shifted 2×2×2 mesh, with the ions' part from the harmonic modes at Γ. One soft mode can dominate that part in a cell.", "known_error": "These weren't themselves checked against measurements. In 356 oxide cells both constants were a median 2% above those of a method in VASP, whose static constant erred by about 25% against measured oxides. That one was 1.6 to 1.8 times too high for five of nine films with much La or Zr, and only 0.4 to 0.6 of the four highest measured constants, those of Nb₂O₅, SrTa₂O₆, LaLuO₃ and a bismuth borate.", "electronic_dielectric_constant": 4.69, "static_dielectric_constant": 28.5, "mean_born_charges_e": {"Hf": 5.07, "O": -2.54, "Zr": 5.09}}, "run_times": ["r²SCAN+rVV10 relaxation, perturbation theory with a field and Allen–Feldman sums in our DFT code (102 atoms): 694 s on 16 vCPUs (AMD EPYC)."]}